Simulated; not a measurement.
{"formula": "Ca2Ni3O8", "space_group": "C2/m", "property": "surface energy and band edges", "of": {"face": "(1 1 0)", "termination": "O, with O at 0.39 Å and Ca at 0.61 Å beneath it as cut"}, "method": {"name": "r²SCAN+U (U = 2.4 eV on Ni) on a slab, with HSE06 for the band edges that are marked so", "program": "dft", "known_error": "In our tests on ten faces, ionisation energies were on average 0.4 eV off in HSE06 and 0.8 in r²SCAN, and up to 1.1 and 1.7 too low (MgO), and seven faces' affinities 0.3 and 0.4 eV off on average, and up to 0.9 and 1.2; the surface energy is untested. No slab in those tests had a U."}, "notes": ["The slab has no spin, so any moment that Ni would take up at the face is left out.", "The band edges are the crystal's own, and leave out the face's states in the gap.", "The cut breaks 7.0 Ca–O (2.23 Å) and 7.0 Ni–O (1.84 Å) bonds per nm², for the two new faces together.", "With a U, the d or f electrons at a face may have several states, and no other was sought.", "The slab is bare and stoichiometric. A learned potential (PET-OMat) chose its cut and starting positions, from which r²SCAN+U relaxed it, with its middle held. A reconstruction may have been missed.", "The remaining notes are on the crystal's structure and ground state.", "In a compound of low-spin Fe, Co or Ni without moments, the gap in r²SCAN+U can be too wide as well as too narrow."], "caution": "Some of these results are doubtful; see the notes after them.", "values": {"surface_energy_J_per_m2": 1.25, "ionisation_energy_eV": 5.75, "electron_affinity_eV": 4.6, "ionisation_energy_hse06_eV": 6.64, "electron_affinity_hse06_eV": 4.17, "gap_at_face_eV": 0.73, "filled_surface_states_above_valence_top_eV": 0.13, "empty_surface_states_below_conduction_bottom_eV": 0.29, "tensile_surface_stress_averaged_over_directions_N_per_m": 1.4, "outer_atoms_move_out_from_slab_middle_A": {"O": -0.22}}, "structure": {"cell": {"a": 10.895, "b": 5.728, "c": 4.875, "beta": 109.3}, "sites": [["Ca", "4i", 0.2767, 0, 0.8336], ["Ni", "2a", 0, 0, 0], ["Ni", "4h", 0, 0.2528, 0.5], ["O", "4i", 0.0944, 0, 0.3994], ["O", "4i", 0.3989, 0, 0.5386], ["O", "8j", 0.0987, 0.2231, 0.8891]], "relaxed_in": "r²SCAN+U (U = 2.4 eV on Ni)", "starting_structure": "a calculated one from the Materials Project", "slab": {"atoms": 52, "thickness_A": 20.0, "surface_cell": {"a": 4.88, "b": 6.15, "gamma": 107.0}}}, "ground_state": {"method": "r²SCAN+U", "program": "dft", "energy_above_hull_meV_per_atom": 29, "magnetic_order": "none"}, "notes_on_the_results": {"notes": ["The band edges in HSE06 rest on its gap for the crystal, of 2.47 eV. If this gap lies between the filled and the empty d levels of Ni, HSE06 may overstate it, since in pyrite it sets such levels over 1 eV farther apart than GW does (Zhang and Jiang, 2021, Front. Chem. 9, 747972).", "Another cut of this face, which the learned potential puts about as low or lower, wasn't calculated to the end or failed a check.", "The remaining notes are on the crystal's structure and ground state.", "Learned potentials relaxed some other structures of this formula and put them higher, and DFT didn't calculate them, so one may still be lower."]}, "run_times": {"this_property": ["The learned potential PET-OMat, first guess at the structure, which DFT may not use (13 atoms): 10 s on 4 vCPUs (Intel Xeon).", "The learned potential PET-OMat, screening and relaxations of candidate slabs, 3 runs (at most 128 atoms): from 49 s (1 face) to 5.7 min (16 faces) on 16 vCPUs, summing to 11 min.", "r²SCAN+U single point, 10 runs: from 11 s (39 atoms, 12 k-points, cell with vacuum) to 4.0 min (52 atoms, 108 k-points, cell with vacuum) on 16 vCPUs (AMD EPYC), summing to 9.3 min.", "r²SCAN+U single point, 6 runs: from 16 s (13 atoms, 100 k-points) to 33 s (13 atoms, 216 k-points) on 4 vCPUs (AMD EPYC), summing to 2.4 min.", "r²SCAN+U relaxation in a fixed cell, 6 runs (cell with vacuum): from 10 s (26 atoms, 12 k-points, 4 steps) to 61 s (78 atoms, 15 k-points, 5 steps) on 16 vCPUs (AMD EPYC), summing to 3.5 min.", "r²SCAN+U single point with band energies, 3 runs (cell with vacuum): from 27 s (39 atoms, 20 k-points, bands at 28 k-points) to 1.8 min (78 atoms, 18 k-points, bands at 22 k-points) on 16 vCPUs (AMD EPYC), summing to 3.4 min.", "r²SCAN+U single point with band energies, 2 runs (13 atoms, bands at 1 k-point): 11 s (48 k-points) and 16 s (135 k-points) on 4 vCPUs (AMD EPYC).", "HSE06 single point with band energies (13 atoms, 135 k-points, bands at 6 k-points): 40 s on 16 vCPUs (AMD EPYC).", "HSE06 single point, 3 runs (cell with vacuum): from 2.5 min (26 atoms, 9 k-points) to 53 min (52 atoms, 8 k-points) on 16 vCPUs (AMD EPYC), summing to 70 min.", "Together these used 26 vCPU-hours.", "These runs were for 4 cuts of its faces together."]}}